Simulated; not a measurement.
{"formula": "Cu4AuZn4", "space_group": "I4/mmm", "property": "relaxed structure and formation energy", "method": {"name": "r²SCAN", "program": "dft", "known_error": "On alloys and other crystals with few anions or none in our tests, it missed measured formation enthalpies by 0.05 eV per atom and volumes by 1.5% on average. Its competing phases and elements may have used any of our builds. Put on one zero, their energies agreed within 0.13 meV per atom in nine of ten, but about one magnetic run in fifty ended in another state."}, "notes": ["A learned potential took the relaxation's first steps, and DFT finished it. No distortion of lower symmetry was looked for, except any that an order of spins or orbitals brings, so the crystal may be unstable against one.", "The values with spin–orbit coupling rest on a further run, with no atom moved. All the others leave it out.", "The hull is built from a list of measured and predicted phases of these elements, in the same method. Most of those were relaxed by a learned potential and then loosely by DFT, which in a few left the potential's cell as it was.", "In our tests the cohesive energies of 22 transition metals missed by 0.4 eV per atom on average, and a compound carries its elements' errors in proportion.", "The states at the Fermi level are averaged over about 0.1 eV.", "The formation energy is relative to fcc Cu, fcc Au and hcp Zn.", "Our list of phases has no other structure of this formula, so none was compared."], "values": {"formation_energy_eV_per_atom": -0.101, "energy_above_hull_meV_per_atom": 29, "cohesive_energy_eV_per_atom": 2.87, "band_gap_eV": 0.0, "states_at_fermi_level_per_eV_per_atom": 0.26, "unenhanced_sommerfeld_coefficient_mJ_per_K2_per_mol_of_atoms": 0.62, "density_g_per_cm3": 10.03, "volume_Å3_per_atom": 13.11, "magnetic_order": "none", "formation_energy_with_spin_orbit_eV_per_atom": -0.106, "band_gap_with_spin_orbit_eV": 0.0, "states_at_fermi_level_with_spin_orbit_per_eV_per_atom": 0.27, "dimensions_of_bonding": 3, "is_polar": false, "nearest_neighbours_Å": {"Cu–Cu": 2.54, "Zn–Zn": 2.55, "Au–Zn": 2.68}, "neighbours": {"Cu": "5 Cu (1 at 2.54 and 4 at 2.57 Å), 6 Zn (2 at 2.63 and 4 at 2.67 Å) and 1 Au at 2.73 Å [cuboctahedron]", "Au": "8 Zn at 2.68 Å and 4 Cu at 2.73 Å [cuboctahedron]", "Zn": "4 Zn (2 at 2.55 and 2 at 2.76 Å), 6 Cu (2 at 2.63 and 4 at 2.67 Å) and 2 Au at 2.68 Å [cuboctahedron]"}, "shortest_distances_of_other_pairs_Å": {"Au–Au": 3.68}, "lowest_mixture_of_other_formulas": [{"formula": "CuAuZn2", "space_group": "I-4m2", "share_of_atoms": 0.444, "formation_energy_eV_per_atom": -0.172, "structure_is_from": "Alexandria"}, {"formula": "Cu3Zn", "space_group": "Pm-3m", "share_of_atoms": 0.328, "formation_energy_eV_per_atom": -0.076, "structure_is_by_analogy": true}, {"formula": "Cu5Zn8", "space_group": "I-43m", "share_of_atoms": 0.228, "formation_energy_eV_per_atom": -0.126, "structure_is_from": "the Materials Project"}], "energy_above_that_mixture_meV_per_atom": 29}, "structure": {"cell": {"a": 8.01, "c": 3.678}, "sites": [["Cu", "8i", 0.3414, 0, 0], ["Au", "2a", 0, 0, 0], ["Zn", "8h", 0.3278, 0.3278, 0]], "relaxed_in": "r²SCAN", "before_relaxation": {"source": "a calculated one from the Alexandria database", "space_group": "I4/mmm", "cell": {"a": 8.028, "c": 3.835}, "sites": [["Cu", "8i", 0.342, 0, 0], ["Au", "2a", 0, 0, 0], ["Zn", "8h", 0.3279, 0.3279, 0]]}}, "notes_on_the_results": {"notes": ["The CuAuZn₂ in the mixture lies 15 meV per atom below a measured form, which is in space group Fm-3m (COD 1510118).", "No lower state came from starting with parallel spins."]}, "run_times": {"relaxation_and_ground_state": ["The learned potential PET-MAD, first guess at the structure, which DFT may not use (9 atoms): 15 s on 4 vCPUs (AMD EPYC).", "r²SCAN single point, 5 runs (9 atoms): from 9 s (320 k-points, spin-polarised, light settings) to 30 s (1,029 k-points) on 4 vCPUs (Intel Xeon), summing to 92 s.", "r²SCAN relaxation (9 atoms, 320 k-points, 9 steps): 24 s on 4 vCPUs (Intel Xeon).", "r²SCAN single point with band energies (9 atoms, 375 k-points, bands at 229 k-points): 15 s on 16 vCPUs (Intel Xeon).", "r²SCAN single point with density of states (9 atoms, 192 k-points, 1,536-point k-mesh for the density of states): 11 s on 4 vCPUs (Intel Xeon).", "r²SCAN+SOC single point with density of states (9 atoms, 192 k-points, 1,536-point k-mesh for the density of states): 46 s on 16 vCPUs (Intel Xeon).", "Together these used 26 vCPU-minutes."]}}